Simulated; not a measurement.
{"material": "amorphous SiO₂/largely crystalline HfO₂ with an oxide layer of 75% V and 25% Sn", "family": "dipole layers between amorphous silica and largely crystalline hafnia", "design": {"dopant": "Sn", "codopant": "V", "share": 75}, "added_cations_1e14_per_cm2": {"Sn": 1.81, "V": 5.44}, "method": "Learned potentials made this structure. NEP89 quenched the two films, and PET-MAD relaxed them, and then, with every mass set to 25 u, melted the middle of the stack at 5000 K, held it at 3200 K for 4.5 ps, cooled it to 1400 K in 9 ps and then to 100 K, and relaxed it. r²SCAN at 500 eV (PAW, Γ point, dipole correction) then relaxed it for up to 12 steps, towards 0.12 eV/Å. Atoms tagged 0 stayed where the potentials put them, and those tagged 2 moved as one body. The undoped stacks' and crystalline oxides' values were calculated beforehand in the DFT code, with the same PAW files. A threshold shift is the vacuum step of a blank, which is the same stack with a layer of HfO₂, less this stack's.", "check_against_measurements": "This method missed its check: for six elements, differences between mean shifts were 0.32 V off, where 0.25 was allowed and predicting no change gives 0.44. That supports a large change's direction, and not its size. The other quantities are unchecked. No measured shift was compared for Sn. No measured shift was compared for V.", "limits": "There is no silicon channel, gate metal or fixed charge, and the layer was put at the interface by hand. The potentials have no explicit long-range electrostatics. PET-MAD's energies favour large dipoles more than r²SCAN's do, so it probably exaggerates differences between layers. The slab's free faces can set its gap. The melt's height is fixed by an assumed volume for each oxide, which the added thickness mostly repeats.", "note": "This is one small glass. Its step scatters from glass to glass by 0.6 to 1.2 V, depending on the layer, so only the mean of many is a prediction. A state's shares are as the DFT code divides it among the atoms, and another division would give other shares.", "zero_of_the_shifts": "The blank only adds HfO₂ to HfO₂, which should shift nothing, yet its vacuum step lies 0.26 ± 0.05 V from that of the stack with no layer, for an unknown cause. So the zero of these shifts is unsure by about that much, and those from the blank were mostly more negative than the measured ones. This layer's mean shift is negative from the blank and positive from the stack with no layer, so the calculation doesn't show which way it moves a threshold.", "threshold_shift_of_all_cells_V": {"mean": -0.144, "standard_error": 0.078, "cells": 119, "mean_from_the_stack_with_no_layer": 0.134}, "left_out_of_the_mean_because": "the gap was under 0.2 eV", "r2SCAN": {"vacuum_step_hafnia_less_silica_eV": -1.256, "slab_gap_eV": 0.012, "highest_filled_state_shares": {"Si": 0.04, "O": 0.96, "Hf": 0.0, "V": 0.0, "Sn": 0.0}, "lowest_empty_state_shares": {"Si": 0.01, "O": 0.44, "Hf": 0.01, "V": 0.22, "Sn": 0.33}, "threshold_shift_V": -0.886, "largest_force_left_eV_per_angstrom": 0.727, "dopants": {"Sn": {"effective_coordination_number": 4.21, "oxygen_bond_angstrom": 2.037, "share_of_its_oxygens_on_Si": 0.25, "share_of_its_oxygens_on_Hf": 0.5}, "V": {"effective_coordination_number": 3.71, "oxygen_bond_angstrom": 1.724, "share_of_its_oxygens_on_Si": 0.21, "share_of_its_oxygens_on_Hf": 0.54}}, "Si_O_Si_bridges": 41, "oxygens_on_one_Si": 14, "O_O_bonds": 0}, "structure_from_the_learned_potentials": {"cell_angstrom": [10.5, 10.5, 30.0], "elements": "Si Si O O O Si O Si Si O O Si O O Si O O O O O O Si O O Si Si Si Si O O O Si O O O O Si O Si O O O O O Si O O O Si O O Si O Si O O Si O O O Si O Si O O O O O Si O Si O Hf O Hf O O O O O O O O O Hf Hf Hf Hf O O O O O O O Hf Hf Hf O O O O O Hf Hf O O O O Hf O Hf O O O Hf O Hf Hf O Hf O O Hf O O O O Hf Hf Hf O Hf O O O O O Hf O Hf O O O O O O O O V Sn V O V O O O O O O V O V O O O O O O V Sn", "tags": "110100111011100001001011010000100110001000000011011111000101111100111011111111111121212121222112112221222221222212122122121212212121112121111222111111111111111111111111111", "positions_angstrom": [[1.373, 7.875, 12.957], [5.776, 7.563, 9.624], [6.332, 1.3, 5.29], [3.832, 4.805, 12.131], [5.314, 8.679, 8.497], [4.929, 1.329, 6.143], [4.617, 2.304, 11.657], [7.01, 3.328, 10.136], [2.805, 10.387, 13.701], [9.841, 3.925, 7.017], [6.256, 4.332, 11.229], [5.34, 3.005, 15.21], [10.399, 1.734, 11.405], [1.359, 10.039, 5.536], [8.41, 9.022, 7.484], [3.289, 8.158, 5.716], [5.456, 6.79, 6.513], [3.907, 2.901, 16.006], [3.045, 9.826, 7.729], [9.927, 9.384, 7.055], [4.507, 6.676, 10.1], [8.284, 3.799, 7.478], [2.366, 1.636, 10.519], [0.444, 0.123, 9.557], [10.483, 0.13, 6.181], [3.347, 3.421, 17.447], [7.74, 1.018, 6.064], [6.879, 6.454, 7.207], [4.402, 2.863, 6.223], [0.426, 1.409, 7.052], [0.766, 7.912, 9.091], [3.821, 6.833, 6.496], [3.861, 0.31, 5.453], [5.376, 3.665, 13.752], [1.409, 8.765, 11.577], [8.003, 7.577, 6.879], [0.567, 2.962, 7.443], [3.082, 6.84, 7.974], [0.824, 1.648, 10.055], [7.867, 2.301, 7.05], [8.279, 9.181, 9.076], [9.19, 0.723, 5.31], [6.716, 6.516, 8.827], [3.444, 5.372, 5.869], [4.472, 10.071, 8.502], [1.948, 3.514, 6.868], [6.283, 3.825, 16.187], [4.372, 0.06, 10.018], [2.856, 9.693, 6.099], [2.374, 9.414, 20.675], [9.053, 8.78, 18.755], [3.444, 5.812, 9.182], [6.614, 8.304, 10.83], [8.838, 1.42, 11.903], [8.104, 3.951, 9.07], [0.556, 2.949, 9.061], [3.469, 4.04, 6.819], [3.834, 7.15, 19.068], [7.447, 10.14, 6.846], [1.893, 6.408, 12.612], [5.049, 3.778, 12.17], [3.657, 0.072, 12.378], [2.28, 5.058, 11.802], [0.297, 4.524, 14.561], [3.98, 4.497, 8.324], [5.157, 0.792, 7.677], [2.25, 5.365, 10.185], [5.889, 2.559, 9.334], [3.763, 1.07, 11.105], [7.414, 4.981, 6.782], [8.055, 9.052, 10.682], [1.401, 3.799, 12.282], [4.335, 8.88, 19.793], [9.429, 7.988, 21.164], [7.714, 4.998, 20.517], [2.179, 7.7, 16.468], [7.008, 0.462, 20.148], [4.349, 3.884, 18.641], [7.586, 6.919, 19.804], [6.152, 8.978, 18.624], [8.961, 1.651, 18.05], [10.347, 6.02, 16.808], [2.356, 9.532, 24.702], [5.793, 8.506, 21.086], [2.354, 2.848, 23.176], [0.505, 2.6, 13.645], [5.854, 8.097, 23.182], [9.145, 6.74, 18.456], [4.105, 6.694, 22.696], [5.795, 5.248, 20.889], [9.356, 9.528, 24.707], [7.604, 9.216, 22.889], [2.354, 1.472, 24.649], [9.78, 5.527, 20.028], [2.229, 5.23, 19.907], [4.107, 0.183, 24.274], [0.318, 9.011, 20.082], [7.731, 8.875, 20.381], [2.355, 6.722, 24.652], [0.605, 9.215, 22.886], [0.608, 6.695, 22.695], [5.951, 1.762, 18.001], [0.604, 3.966, 22.884], [5.855, 2.849, 23.176], [7.606, 0.181, 24.275], [2.352, 4.28, 24.703], [7.603, 6.696, 22.696], [6.181, 9.69, 13.629], [4.104, 1.444, 22.692], [7.605, 5.432, 24.275], [0.607, 1.444, 22.691], [9.355, 2.848, 23.176], [1.669, 1.001, 13.742], [5.856, 4.277, 24.705], [3.486, 9.595, 17.875], [4.104, 5.432, 24.277], [7.606, 1.444, 22.692], [0.492, 1.633, 17.628], [0.606, 5.431, 24.274], [9.355, 6.719, 24.649], [8.853, 1.615, 20.108], [4.105, 3.966, 22.888], [5.222, 8.539, 16.023], [9.355, 8.098, 23.18], [9.386, 10.358, 20.765], [4.108, 9.218, 22.885], [9.355, 1.468, 24.645], [0.418, 1.988, 19.83], [2.356, 8.098, 23.179], [2.331, 1.026, 20.047], [0.606, 0.183, 24.272], [0.706, 7.44, 18.853], [0.59, 4.036, 20.126], [0.642, 2.467, 15.811], [5.854, 9.526, 24.71], [8.883, 3.772, 16.137], [9.356, 4.278, 24.703], [7.715, 7.302, 16.881], [4.09, 4.416, 20.554], [9.289, 3.334, 21.12], [7.511, 3.22, 17.581], [5.856, 1.466, 24.644], [7.606, 3.966, 22.886], [5.852, 6.717, 24.651], [7.237, 9.956, 16.156], [3.797, 10.39, 15.055], [0.299, 3.71, 18.099], [1.455, 10.282, 16.342], [2.356, 8.822, 13.897], [6.628, 8.579, 17.004], [10.369, 8.144, 15.777], [0.333, 8.929, 10.198], [2.461, 2.909, 20.996], [10.442, 4.318, 16.185], [8.242, 10.448, 11.507], [9.398, 8.216, 11.04], [7.29, 2.982, 19.691], [7.92, 4.951, 18.412], [2.516, 2.131, 18.144], [0.016, 7.774, 13.808], [2.834, 9.35, 16.392], [5.259, 2.708, 20.949], [5.807, 1.602, 19.672], [7.901, 2.457, 11.175], [9.157, 1.8, 13.447], [1.012, 10.48, 18.823], [5.881, 1.471, 14.974], [4.311, 0.555, 19.827], [2.467, 4.758, 17.038], [5.774, 10.231, 15.035], [2.255, 6.399, 18.156]]}, "structure_after_r2SCAN": {"cell_angstrom": [10.5, 10.5, 30.0], "elements": "Si Si O O O Si O Si Si O O Si O O Si O O O O O O Si O O Si Si Si Si O O O Si O O O O Si O Si O O O O O Si O O O Si O O Si O Si O O Si O O O Si O Si O O O O O Si O Si O Hf O Hf O O O O O O O O O Hf Hf Hf Hf O O O O O O O Hf Hf Hf O O O O O Hf Hf O O O O Hf O Hf O O O Hf O Hf Hf O Hf O O Hf O O O O Hf Hf Hf O Hf O O O O O Hf O Hf O O O O O O O O V Sn V O V O O O O O O V O V O O O O O O V Sn", "tags": "110100111011100001001011010000100110001000000011011111000101111100111011111111111121212121222112112221222221222212122122121212212121112121111222111111111111111111111111111", "positions_angstrom": [[1.396, 7.894, 12.974], [5.765, 7.56, 9.617], [6.332, 1.3, 5.29], [3.794, 4.815, 12.092], [5.314, 8.679, 8.497], [4.929, 1.329, 6.143], [4.635, 2.339, 11.586], [7.053, 3.353, 10.18], [2.846, 10.378, 13.671], [9.841, 3.925, 7.017], [6.224, 4.379, 11.184], [5.338, 3.028, 15.15], [10.403, 1.765, 11.419], [1.359, 10.039, 5.536], [8.41, 9.022, 7.484], [3.289, 8.158, 5.716], [5.456, 6.79, 6.513], [3.901, 2.914, 15.922], [3.045, 9.826, 7.729], [9.927, 9.384, 7.055], [4.504, 6.667, 10.097], [8.284, 3.799, 7.478], [2.36, 1.638, 10.548], [0.424, 0.141, 9.578], [10.483, 0.13, 6.181], [3.328, 3.374, 17.372], [7.74, 1.018, 6.064], [6.879, 6.454, 7.207], [4.402, 2.863, 6.223], [0.426, 1.409, 7.052], [0.81, 7.919, 9.228], [3.821, 6.833, 6.496], [3.861, 0.31, 5.453], [5.361, 3.687, 13.694], [1.312, 8.899, 11.701], [8.003, 7.577, 6.879], [0.567, 2.962, 7.443], [3.082, 6.84, 7.974], [0.825, 1.661, 10.062], [7.867, 2.301, 7.05], [8.279, 9.181, 9.076], [9.19, 0.723, 5.31], [6.716, 6.516, 8.827], [3.444, 5.372, 5.869], [4.472, 10.071, 8.502], [1.948, 3.514, 6.868], [6.295, 3.851, 16.115], [4.349, 0.054, 10.015], [2.856, 9.693, 6.099], [2.396, 9.352, 20.54], [9.086, 8.722, 18.631], [3.441, 5.812, 9.173], [6.593, 8.314, 10.824], [8.839, 1.448, 11.922], [8.104, 3.951, 9.07], [0.556, 2.949, 9.061], [3.469, 4.04, 6.819], [3.9, 7.081, 18.982], [7.447, 10.14, 6.846], [1.875, 6.448, 12.538], [5.029, 3.818, 12.123], [3.728, 0.112, 12.384], [2.251, 5.073, 11.762], [0.403, 4.506, 14.539], [3.98, 4.497, 8.324], [5.157, 0.792, 7.677], [2.223, 5.377, 10.151], [5.997, 2.442, 9.413], [3.776, 1.088, 11.088], [7.414, 4.981, 6.782], [8.015, 9.086, 10.674], [1.38, 3.822, 12.254], [4.367, 8.827, 19.687], [9.45, 7.901, 21.013], [7.722, 4.924, 20.477], [2.296, 7.465, 16.356], [7.01, 0.392, 19.996], [4.321, 3.855, 18.56], [7.584, 6.861, 19.738], [6.193, 8.911, 18.507], [8.942, 1.622, 17.956], [10.362, 6.037, 16.718], [2.355, 9.39, 24.574], [5.8, 8.437, 20.972], [2.353, 2.706, 23.049], [0.53, 2.565, 13.599], [5.852, 7.955, 23.054], [9.138, 6.664, 18.436], [4.103, 6.551, 22.568], [5.809, 5.158, 20.784], [9.354, 9.386, 24.579], [7.603, 9.073, 22.762], [2.352, 1.33, 24.521], [9.803, 5.464, 19.97], [2.228, 5.184, 19.881], [4.105, 0.04, 24.146], [0.339, 8.97, 19.994], [7.727, 8.824, 20.27], [2.354, 6.58, 24.524], [0.603, 9.073, 22.759], [0.606, 6.552, 22.568], [5.959, 1.74, 17.87], [0.603, 3.823, 22.756], [5.853, 2.706, 23.049], [7.604, 0.039, 24.147], [2.351, 4.138, 24.575], [7.602, 6.553, 22.568], [6.238, 9.727, 13.587], [4.102, 1.302, 22.565], [7.604, 5.29, 24.148], [0.606, 1.301, 22.563], [9.354, 2.706, 23.048], [1.685, 0.959, 13.714], [5.855, 4.134, 24.578], [3.468, 9.466, 17.717], [4.103, 5.29, 24.15], [7.605, 1.302, 22.564], [0.456, 1.61, 17.594], [0.604, 5.289, 24.147], [9.354, 6.576, 24.522], [8.831, 1.538, 20.01], [4.104, 3.824, 22.761], [5.304, 8.548, 15.923], [9.354, 7.956, 23.053], [9.384, 10.282, 20.652], [4.107, 9.076, 22.758], [9.354, 1.326, 24.517], [0.413, 1.921, 19.75], [2.355, 7.956, 23.052], [2.36, 0.963, 19.936], [0.604, 0.04, 24.145], [0.748, 7.418, 18.693], [0.584, 3.96, 20.104], [0.649, 2.422, 15.764], [5.853, 9.384, 24.583], [8.916, 3.766, 16.036], [9.354, 4.136, 24.576], [7.867, 7.333, 16.731], [4.099, 4.347, 20.497], [9.271, 3.252, 21.011], [7.52, 3.209, 17.489], [5.855, 1.324, 24.516], [7.604, 3.824, 22.759], [5.851, 6.575, 24.524], [7.29, 9.999, 16.105], [3.793, 10.39, 15.053], [0.275, 3.686, 18.045], [1.287, 9.807, 16.212], [2.453, 8.782, 13.889], [6.732, 8.575, 16.897], [10.722, 7.843, 15.877], [0.294, 8.971, 10.26], [2.466, 2.819, 20.878], [10.491, 4.245, 16.126], [8.206, 10.516, 11.451], [9.35, 8.26, 11.08], [7.278, 2.921, 19.599], [7.92, 4.922, 18.337], [2.503, 2.08, 18.042], [0.094, 7.751, 13.924], [2.894, 9.165, 16.231], [5.241, 2.612, 20.827], [5.815, 1.551, 19.534], [7.954, 2.593, 11.292], [9.19, 1.732, 13.481], [1.03, 10.439, 18.697], [5.875, 1.491, 14.922], [4.319, 0.484, 19.64], [2.404, 4.688, 16.989], [5.819, 10.252, 14.994], [2.321, 6.302, 18.154]]}, "run_times": ["melt and quench of 2 cells with the learned potential PET-MAD, 64 runs (171 atoms): 2,137 to 6,844 s each on 4 vCPUs (AMD EPYC, Intel Xeon).", "r²SCAN relaxation, 128 runs (171 atoms): 112 to 1,856 s each on 16 vCPUs (AMD EPYC, Intel Xeon).", "HSE06 single point, 4 runs (171 atoms): 634 to 1,281 s each on 16 vCPUs (AMD EPYC, Intel Xeon)."]}